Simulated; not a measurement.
{"formula": "CaMgGe", "space_group": "Pnma", "property": "Seebeck coefficient against doping and temperature", "of": {"carriers": "holes"}, "method": {"name": "Boltzmann equation at a constant relaxation time, on r²SCAN's bands with spin–orbit coupling", "program": "The DFT code and BoltzTraP2 26.3.1", "known_error": "In our tests on 18 doped crystals with gaps under 1 eV in r²SCAN, it missed 76 measured coefficients by 24 μV/K in the median, and nine in ten by under 100. Our checks add no k-points between the lines that a note describes, so a value can occasionally be off by several times what they show, above all where many bands cross near an edge, as in a supercell."}, "notes": ["Each mass is that of one parabolic band with as many holes and the same conductivity or Seebeck coefficient. Those are of the holes alone, and count the undoped crystal's own among them.", "The values without an axis are for grains of all orientations side by side.", "While one sign of carrier conducts, the coefficient depends on how the relaxation time changes with energy, and not on its length. The second set of values has scattering in proportion to the density of states, which in doped crystals missed measurements by more, nearly always falling short, and sometimes had the wrong sign.", "Doping only moves the Fermi level in the static crystal's bands, which is crude at 10²¹ per cm³. Phonon drag and polarons are left out, and whether the crystal can be so doped or so heated isn't calculated."], "caution": "Some of these results are doubtful; see the notes after them.", "values": {"net_doping_per_cm3": [1e+18, 1e+19, 1e+20, 1e+21], "seebeck_coefficient_microvolt_per_K": {"300 K": [255, 174, 81, 35], "600 K": [3, 118, 148, 68], "900 K": [-22, 13, 161, 97]}, "seebeck_coefficient_with_scattering_by_density_of_states_microvolt_per_K": {"300 K": [259, 107, 19, 5], "600 K": [143, 141, 56, 12], "900 K": [95, 100, 85, 22]}, "seebeck_coefficient_by_axis_microvolt_per_K": {"a": {"300 K": [312, 160, 58, 29], "600 K": [null, 189, 117, 55], "900 K": [null, 113, 151, 78]}, "b": {"300 K": [null, 205, 117, 36], "600 K": [null, null, 185, 74], "900 K": [null, null, 177, 108]}, "c": {"300 K": [null, 193, 86, 39], "600 K": [null, null, 157, 72], "900 K": [-73, -38, 156, 100]}}, "conductivity_over_relaxation_time_1e18_per_ohm_m_s": {"300 K": [0.11, 0.81, 5.6, 38], "600 K": [0.96, 1.1, 5.3, 37], "900 K": [3.1, 3.2, 5.5, 36]}, "conductivity_over_relaxation_time_by_axis_1e18_per_ohm_m_s": {"a": {"300 K": [0.21, 1.5, 7.8, 33], "600 K": [1.1, 1.6, 7.0, 33], "900 K": [3.0, 3.2, 6.4, 31]}, "b": {"300 K": [0.055, 0.36, 4.3, 44], "600 K": [0.82, 0.86, 4.6, 44], "900 K": [3.3, 3.2, 5.3, 43]}, "c": {"300 K": [0.079, 0.52, 4.6, 37], "600 K": [0.95, 0.99, 4.4, 36], "900 K": [3.1, 3.1, 4.9, 34]}}, "undoped_seebeck_coefficient_microvolt_per_K": {"300 K": null, "600 K": -13, "900 K": -26}, "undoped_seebeck_coefficient_with_scattering_by_density_of_states_microvolt_per_K": {"300 K": 278, "600 K": 141, "900 K": 95}, "undoped_seebeck_coefficient_by_axis_microvolt_per_K": {"a": {"300 K": null, "600 K": null, "900 K": null}, "b": {"300 K": null, "600 K": null, "900 K": null}, "c": {"300 K": null, "600 K": null, "900 K": -77}}, "undoped_conductivity_over_relaxation_time_1e18_per_ohm_m_s": {"300 K": 0.068, "600 K": 0.95, "900 K": 3.1}, "undoped_conductivity_over_relaxation_time_by_axis_1e18_per_ohm_m_s": {"a": {"300 K": 0.094, "600 K": 1.1, "900 K": 3.0}, "b": {"300 K": null, "600 K": 0.83, "900 K": 3.3}, "c": {"300 K": null, "600 K": 0.96, "900 K": 3.2}}, "undoped_carriers_of_each_sign_per_cm3": {"300 K": 4.8e+17, "600 K": 8.5e+18, "900 K": 3.3e+19}, "fermi_level_below_the_valence_band_top_eV": {"300 K": [-0.04, 0.03, 0.16, 0.44], "600 K": [-0.03, -0.01, 0.13, 0.42], "900 K": [-0.02, -0.01, 0.1, 0.4]}, "conductivity_mass_in_electron_masses": {"300 K": [0.32, 0.35, 0.51, 0.74], "600 K": [0.44, 0.45, 0.53, 0.75], "900 K": [0.54, 0.54, 0.58, 0.78]}, "seebeck_mass_in_electron_masses": {"300 K": [0.34, 0.36, 0.61, 1.2], "600 K": [0.49, 0.5, 0.66, 1.2], "900 K": [0.67, 0.68, 0.76, 1.2]}, "highest_power_factor_over_relaxation_time_1e10_W_per_m_K2_s": {"300 K": 4.6, "600 K": 17, "900 K": 34}, "doping_at_that_power_factor_per_cm3": {"300 K": 1e+21, "600 K": 1e+21, "900 K": 1e+21}, "seebeck_coefficient_at_that_power_factor_microvolt_per_K": {"300 K": 35, "600 K": 68, "900 K": 97}, "with_a_coefficient_of_at_least_100_microvolt_per_K": {"highest_power_factor_over_relaxation_time_1e10_W_per_m_K2_s": {"300 K": 2.8, "600 K": 15, "900 K": 34}, "doping_at_that_power_factor_per_cm3": {"300 K": 4e+19, "600 K": 3e+20, "900 K": 9e+20}, "seebeck_coefficient_at_that_power_factor_microvolt_per_K": {"300 K": 101, "600 K": 100, "900 K": 101}}, "gap_of_these_bands_eV": 0.17}, "structure": {"cell": {"a": 7.5, "b": 4.439, "c": 8.33}, "sites": [["Ca", "4c", 0.0197, 0.25, 0.1805], ["Mg", "4c", 0.1428, 0.25, 0.5634], ["Ge", "4c", 0.2691, 0.25, 0.8856]], "relaxed_in": "r²SCAN", "starting_structure": "a calculated one from the Materials Project"}, "ground_state": {"method": "r²SCAN", "program": "dft", "energy_above_hull_meV_per_atom": 0, "magnetic_order": "none"}, "notes_on_the_results": {"notes": ["The undoped crystal's own electrons and holes change the coefficient by 10 μV/K or more up to 10¹⁸ per cm³ at 300 K, up to 10¹⁹ at 600 K and up to 10²⁰ at 900 K, and the second set's often at heavier doping and lower temperature too. Those values, of which some even have their sign reversed, hang on the gap, and on giving electrons and holes the same relaxation time. r²SCAN usually makes a gap too narrow. HSE06 gives these bands a gap of 0.27 eV.", "The bands have a gap of 0.17 eV, against a gap of 0.20 eV without spin–orbit coupling.", "Within 0.3 eV of their top, the valence bands have maxima at Γ (one valley) and at Γ (one valley, 0.14 eV lower).", "The sums count the calculated bands' states within 1.2 eV of the band edges, with BoltzTraP2's limit on the Fermi function's argument (fd._FD_XMAX) set to 60. For the second set, our script finds the mean squared velocity at each energy in bins of 0.005 meV, on up to eight randomly shifted k-meshes.", "BoltzTraP2 interpolated the bands from 1,214 k-points that symmetry leaves distinct, and misses further points near the edges by about 2 meV. The crystal's lattice planes lie up to 8.3 Å apart, so each k-point near a band edge was put on a line of 12 across the zone, at right angles to those planes. As a check, the sums were repeated with lines of half as many, and with a Fourier series that is smoother from one line to the next, and on a coarser mesh of the interpolated bands, each time with other random shifts. That changes the given tables of Seebeck coefficients and conductivities by 5% or less, with a coefficient's size taken as at least 86 μV/K and at most 500. Any that it changes by over 5%, or doesn't give, is null, as is an axis's coefficient wherever its conductivity is. So is any mass or power factor that rests on one, or itself changes by over 10%, or whose best doping isn't settled.", "The undoped values hang on the gap, and the coefficient above all on the assumption that electrons and holes have the same relaxation time. At 600 and 900 K the two sets disagree even in its sign, so the bands alone don't settle it.", "The highest power factor is sought among the dopings of 10¹⁷ to 10²¹ per cm³ that give the coefficient the carriers' own sign, and leave the Fermi level within 0.5 eV of the gap. At 300, 600 and 900 K it is still rising at one of those limits. At 300, 600 and 900 K its coefficient is under 100 μV/K in size, so the carriers' own conduction of heat would leave a poor thermoelectric.", "The remaining notes are on the crystal's structure and ground state.", "Learned potentials relaxed some other structures of this formula and put them higher, and DFT didn't calculate them, so one may still be lower.", "In r²SCAN, a gap as narrow as this crystal's is often half the real one, or less."]}, "run_times": {"this_property": ["r²SCAN+SOC single point with band energies, 8 runs (12 atoms, 72 k-points): from 23 s (bands at 36 k-points) to 3.3 min (bands at 193 k-points) on 16 vCPUs, summing to 12 min.", "BoltzTraP2, band interpolation and Boltzmann transport, 4 runs (12 atoms, 12 bands): from 22 s (1,214 irreducible k-points) to 36 s (934 irreducible k-points) on 4 vCPUs (AMD EPYC), summing to 2.1 min.", "BoltzTraP2, band interpolation and search for valleys (12 atoms, 12 bands, 447 irreducible k-points): 9 s on 4 vCPUs (AMD EPYC).", "Together these used 3.3 vCPU-hours."]}}